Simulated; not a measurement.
{"formula": "C10H14ClMnN5O5", "space_group": "P-1", "property": "effective masses", "method": {"name": "r²SCAN+rVV10 without spin–orbit coupling or phonons, as the bare bands' conductivity masses, averaged over each edge's carriers at 300 K", "program": "The DFT code and BoltzTraP2 26.3.1"}, "notes": ["A carrier's mass is the harmonic mean over directions.", "The distance to the next band is the least at one k-point, among the states within 0.1 eV of the edge.", "The moments are held in their order, which a real crystal may have lost at 300 K. Another order, even of nearly the same energy, can halve or double a heavy mass.", "Values are capped at 50 mₑ. A heavier mass is only rough, and the interpolation's noise can make it far too light.", "Coordinates of k are in the reciprocal axes of the conventional cell.", "The remaining notes are on the crystal's structure and ground state.", "r²SCAN makes azides too stable beside N₂. So an azide can seem stable though the real one would release energy by giving off N₂.", "Without a U, the gap in r²SCAN+rVV10 of a compound with moments on an open d shell can be several times too narrow.", "r²SCAN+rVV10 can choose the wrong magnetic order, or give one to a crystal that really has none."], "caution": "Some of these results are doubtful; see the notes after them.", "values": {"electron_mass_mₑ": 5.4, "electron_masses_by_direction_mₑ": {"at 4° from b": 1.9, "at 10° from a": 24, "normal to the ab plane": "over 50"}, "electron_density_of_states_mass_mₑ": 9.3, "effective_density_of_conduction_states_at_300_K_per_cm3": 7.2e+20, "conduction_bottom_at": "near k = (0.23, −0.03, 0.03)", "distance_to_the_next_conduction_band_of_its_spin_eV": 0.04, "hole_mass_mₑ": "over 50", "hole_masses_by_direction_mₑ": {"at 4° from a": 44, "at 9° from [1−1−1]": "over 50", "at 12° from [01−1]": "over 50"}, "hole_density_of_states_mass_mₑ": 15, "effective_density_of_valence_states_at_300_K_per_cm3": 1.5e+21, "valence_top_at": "zone-boundary point k = (0, 0.5, 0)", "distance_to_the_next_valence_band_of_its_spin_eV": 0.16}, "structure": {"cell": {"a": 6.757, "b": 10.376, "c": 10.858, "alpha": 67.37, "beta": 76.31, "gamma": 83.92}, "sites": [["Mn", "2i", 0.1996, 0.2726, 0.9079], ["C", "2i", 0.2301, 0.7974, 0.3093], ["C", "2i", 0.2348, 0.9027, 0.356], ["C", "2i", 0.2413, 0.1237, 0.4656], ["C", "2i", 0.2461, 0.8718, 0.4918], ["C", "2i", 0.2499, 0.2239, 0.5181], ["C", "2i", 0.2477, 0.6272, 0.5252], ["C", "2i", 0.2522, 0.981, 0.5453], ["C", "2i", 0.2527, 0.7299, 0.5751], ["C", "2i", 0.2744, 0.9471, 0.6792], ["C", "2i", 0.2866, 0.0498, 0.7273], ["O", "2i", 0.0635, 0.587, 0.1411], ["O", "2i", 0.2351, 0.5619, 0.3473], ["O", "2i", 0.2854, 0.284, 0.6949], ["O", "2i", 0.3887, 0.6557, 0.9041], ["O", "2i", 0.3996, 0.4452, 0.8207], ["N", "1a", 0, 0, 0], ["N", "1d", 0.5, 0, 0], ["N", "2i", 0.0286, 0.8789, 0.0456], ["N", "2i", 0.2359, 0.6618, 0.3936], ["N", "2i", 0.2724, 0.1867, 0.6484], ["N", "2i", 0.4255, 0.1115, 0.9805], ["H", "2i", 0.0663, 0.4905, 0.1451], ["H", "2i", 0.1153, 0.5832, 0.2204], ["H", "2i", 0.2194, 0.8147, 0.2063], ["H", "2i", 0.2281, 1.0091, 0.2837], ["H", "2i", 0.2237, 0.161, 0.3608], ["H", "2i", 0.241, 0.3355, 0.4621], ["H", "2i", 0.2537, 0.5163, 0.5845], ["H", "2i", 0.2608, 0.6959, 0.6812], ["H", "2i", 0.2876, 0.8407, 0.7495], ["H", "2i", 0.2853, 0.6467, 0.9867], ["H", "2i", 0.3114, 0.0286, 0.8276], ["H", "2i", 0.401, 0.5185, 0.8581], ["H", "2i", 0.4681, 0.5555, 0.241], ["H", "2i", 0.5174, 0.6741, 0.9191], ["Cl", "2i", 0.1281, 0.2937, 0.1357]], "relaxed_in": "r²SCAN+rVV10", "starting_structure": "a measured one from the Crystallography Open Database"}, "ground_state": {"method": "r²SCAN+rVV10", "program": "dft", "energy_above_hull_meV_per_atom": 310, "magnetic_order": "antiferromagnetic"}, "notes_on_the_results": {"notes": ["The conduction band comes within 0.02 eV of its bottom at Γ too.", "Electrons, whose edge lies at a point near k = (0.23, −0.03, 0.03): 1.94 mₑ at 4° from b, 23.6 at 10° from a and 630 normal to the ab plane, with a harmonic mean of 5.35. Their band comes within 0.02 eV of that edge at Γ, where the gap counts as direct. Their density-of-states mass, with all bands and valleys, is 9.34 mₑ. At the edge's own wavevector, the next band of its spin lies 0.19 eV higher. Among the states within 0.1 eV of the edge, that vertical distance falls to about 0.04 eV.", "The valence band comes within 0.02 eV of its top at Γ too.", "Holes, whose edge lies at the zone-boundary point k = (0, 0.5, 0): 43.7 mₑ at 4° from a, 150 at 9° from [1−1−1] and 260 at 12° from [01−1], with a harmonic mean of 90. Their band comes within 0.02 eV of that edge at Γ, where the gap counts as direct. Their density-of-states mass, with all bands and valleys, is 15.2 mₑ. At the edge's own wavevector, the next band of its spin lies 0.18 eV lower. Among the states within 0.1 eV of the edge, that vertical distance falls to about 0.16 eV.", "The gap of these bands, 1.29 eV, is well under HSE06's, 2.57, so their edges may be other states than the real ones, or have other shapes.", "The remaining notes are on the crystal's structure and ground state.", "Its volume ends 6% smaller than in the measured structure from which it began. The calculation leaves out thermal and zero-point expansion."], "on_the_method": {"known_error": "We have no test on magnets or on bands as narrow as its electrons' and holes', whose masses depend strongly on the functional, and whose real carriers often hop as small polarons."}}, "run_times": {"this_property": ["r²SCAN+rVV10 single point with band energies, 6 runs (72 atoms, 72 k-points, spin-polarised): from 2.0 min (bands at 2 k-points) to 6.6 min (bands at 320 k-points) on 16 vCPUs (AMD EPYC), summing to 29 min.", "BoltzTraP2, band interpolation and Boltzmann transport (72 atoms, 8 bands, 459 irreducible k-points): 6 s on 4 vCPUs (AMD EPYC).", "Together these used 7.6 vCPU-hours."]}}